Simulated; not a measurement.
{"formula": "K6FeBr8", "space_group": "I4/mmm", "property": "Bader charges", "method": {"name": "r²SCAN+U+rVV10 (U = 2.5 eV on Fe), with Bader's analysis of the density", "program": "our DFT code", "known_error": "In our tests on over 100 crystals, our DFT code's and VASP's mean charges of an element differed by 0.01 e in the median, and by about 0.3 e at most, in perchlorates, where our DFT code's match a calculation with all the electrons."}, "notes": ["Sites are numbered by element in the order of the structure's list, and are given only where an element's atoms differ by 0.05 e or more.", "A Bader charge is not an oxidation state: in a salt it's usually smaller, and in an alloy it also counts how the atoms share the space.", "Our own script averages the atoms' charges, and gives any maximum of the density on a bond between two like atoms of a non-metal or metalloid to those atoms.", "The remaining notes are on the crystal's structure and ground state.", "In our tests on five chlorides and bromides, the gap in r²SCAN with a U was up to 1.5 eV too narrow.", "r²SCAN+U+rVV10 can choose the wrong magnetic order, or give one to a crystal that really has none.", "With a U, an order of the d orbitals can distort a crystal far more than it really does."], "caution": "The crystal's structure or ground state is in some doubt; see the notes after the results.", "structure": {"cell": {"a": 9.111, "c": 12.896}, "sites": [["K", "4c", 0, 0.5, 0], ["K", "8f", 0.25, 0.25, 0.25], ["Fe", "2a", 0, 0, 0], ["Br", "4d", 0, 0.5, 0.25], ["Br", "4e", 0, 0, 0.2114], ["Br", "8h", 0.2086, 0.2086, 0]], "relaxed_in": "r²SCAN+U+rVV10 (U = 2.5 eV on Fe)", "starting_structure": "a calculated one, made by putting other elements into a structure from the Materials Project or the Crystallography Open Database and relaxing it with the learned potential PET-OMat"}, "values": {"mean_charges_e": {"K": 0.84, "Fe": 1.27, "Br": -0.79}, "charges_of_unlike_sites_e": {"Br1": -0.83, "Br2": -0.78, "Br3": -0.77}, "mean_basin_volumes_Å3": {"K": 21.8, "Fe": 12.6, "Br": 42.6}}, "ground_state": {"method": "r²SCAN+U+rVV10", "program": "our DFT code", "energy_above_hull_meV_per_atom": 30, "magnetic_order": "ferromagnetic", "kind_of_order_is_decided_in_this_method": false}, "notes_on_the_results": {"notes": ["The basins leave out 10% of the cell, where the density is under 0.001 electrons per bohr³.", "The remaining notes are on the crystal's structure and ground state.", "The crystal's structure is within 0.1 Å of space group Fm-3m.", "The crystal's relaxation began in space group Fm-3m with 15 atoms in the primitive cell, and didn't keep that symmetry.", "The magnetic order is undecided, since the lowest states are too close to rank with confidence. The spins lie 9.1 Å or more apart and hardly couple, so they would be paramagnetic at all but the lowest temperatures.", "The gap depends on the order: in r²SCAN+U+rVV10 and on the same k-points, another state, with opposed spins and no net moment, has a gap that is 0.05 eV wider."]}, "run_times": {"this_property": ["Our DFT code, r²SCAN+U+rVV10 single point with Bader charges (15 atoms, 4×4×4 k-mesh, spin-polarised): 57 s on 16 vCPUs (Intel Xeon)."]}}